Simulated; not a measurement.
{"formula": "Ti2W2Mn", "space_group": "I4/mmm", "property": "magnetic ordering temperature, exchange couplings and magnons", "method": {"name": "r²SCAN linear response, with a classical Monte Carlo", "program": "The DFT code and UppASD 6.0.2"}, "notes": ["The spins are turned slightly, with all the electrons free to relax, and the energy is mapped on E = −Σ J e·e over pairs of unit vectors, so a positive J favours parallel spins.", "The Curie–Weiss temperature is much rougher than an ordering temperature, and can have the wrong sign where couplings compete.", "A coupling's neighbours are the number of such pairs that an atom of its first site has, on average.", "The values leave out spin–orbit coupling.", "The remaining notes are on the crystal's structure and ground state.", "r²SCAN can give a metal moments that are too large, or that the real one lacks, and can choose the wrong order."], "values": {"curie_temperature_K": 747, "mean_field_temperature_K": 1030, "curie_weiss_temperature_K": 1030, "model_keeps_the_order": true, "magnon_bandwidth_meV": 460, "spin_wave_stiffness_meV_Å2": 951, "exchange_stiffness_pJ_per_m": 8.9, "mean_spins_with_what_they_induce_μB": {"Mn": 1.8}, "chief_couplings": [{"pair": "Mn–Mn", "distance_Å": 3.15, "neighbours": 4, "J_meV": 47.5}, {"pair": "Mn–Mn", "distance_Å": 4.46, "neighbours": 4, "J_meV": 3.9}, {"pair": "Mn–Mn", "distance_Å": 6.3, "neighbours": 4, "J_meV": 9.3}, {"pair": "Mn–Mn", "distance_Å": 7.04, "neighbours": 8, "J_meV": 0.8}, {"pair": "Mn–Mn", "distance_Å": 8.13, "neighbours": 8, "J_meV": 1.5}]}, "structure": {"cell": {"a": 3.15, "c": 15.643}, "sites": [["Ti", "4e", 0, 0, 0.4018], ["W", "4e", 0, 0, 0.2017], ["Mn", "2a", 0, 0, 0]], "relaxed_in": "r²SCAN", "starting_structure": "a calculated one from the Alexandria database"}, "ground_state": {"method": "r²SCAN", "program": "dft", "energy_above_hull_meV_per_atom": 39, "magnetic_order": "ferromagnetic"}, "notes_on_the_results": {"notes": ["In this calculation it is a metal. The moment on Ti (0.53 μB) counts as induced, and not as a spin. Induced moments are by Hirshfeld's partitioning.", "All of one atom's couplings add up to: Mn +266 meV. The model fades them out between 12 and 24 Å, and each sum is of the faded ones, though the chief couplings are given whole.", "In the model this order is stable against every small turn, so no spiral, canting or other order lies lower.", "The magnons are from linear spin-wave theory without anisotropy. Their stiffness is the geometric mean of three principal values that run from 540 to 1300 meV Å². The higher magnons would be broadened by the electrons' spin flips.", "The response is on a k-mesh of 1,152 points, with a smearing of 0.1 eV.", "A metal's distant couplings converge slowly. In our test on 142 metals of up to 16 atoms, by the force theorem, a k-mesh 1.5 times as fine, with the couplings faded out by 36 Å, changed the mean-field temperature by a median 1%. It changed those stiffnesses and magnon speeds that we would give as values by a median 3%, and one in ten by over 14%, and it reversed the order's stability against small turns in 9 of the metals."]}, "run_times": {"this_property": ["r²SCAN single point (5 atoms, 243 k-points, spin-polarised, light settings): 8 s on 4 vCPUs (Intel Xeon).", "r²SCAN single point with exchange couplings (5 atoms, 1,152 k-points, spin-polarised): 4.8 min on 4 vCPUs (Intel Xeon).", "UppASD, classical Heisenberg Monte Carlo temperature scan with the model's ground state and spin waves (1 spin and 369 couplings per cell, supercells of some thousands of spins): 5.5 min on 2 vCPUs (AMD EPYC).", "Together these used 31 vCPU-minutes."]}}